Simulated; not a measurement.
{"formula": "ThS2", "space_group": "Pnma", "property": "relaxed structure and ground state", "method": {"name": "r²SCAN0", "program": "dft", "in_general": "The crystal is relaxed with density functional theory in a plane-wave PAW code, using r²SCAN0, a hybrid of r²SCAN with a quarter of exact exchange, with spin. DFT starts from a learned potential's guess (PET-MAD or PET-OMat) where that lies near the starting structure, and from the starting structure too where the guess goes far. A few collinear magnetic orders are tried wherever a moment survives, and the relaxation keeps the starting symmetry unless such an order lowers it. All this is at 0 K, for perfectly ordered crystals, without zero-point energy, spin–orbit coupling, a Hubbard U or long-range dispersion forces. Here r²SCAN relaxes each crystal first and searches its magnetic orders. r²SCAN0 then relaxes it again on a coarser k-mesh, and its energy is corrected to the usual mesh by the change that r²SCAN shows between the two. In HSE06, where we tested it, that leaves an error of about 2 meV per atom in an insulator, and up to 20 in a metal. Where both functionals give a crystal no moments and a gap of over 0.15 eV, and r²SCAN shows that the coarser mesh displaces its structure, that is corrected in the same way.", "caveats": ["r²SCAN0 is meant for wide gaps. In our tests, those that it put under 5 eV were 0.8 eV too wide on average."]}, "notes": ["Thorium has no stable isotope, so this crystal is radioactive."], "values": {"volume_Å3_per_atom": 22.47, "density_g_per_cm3": 7.3, "formation_energy_eV_per_atom": -2.45, "band_gap_eV": 2.75, "least_direct_gap_eV": 2.75, "magnetic_order": "none"}, "structure": {"cell": {"a": 7.272, "b": 4.3, "c": 8.624}, "sites": [["Th", "4c", 0.2492, 0.25, 0.1167], ["S", "4c", 0.3605, 0.25, 0.4289], ["S", "4c", 0.4719, 0.25, 0.8352]], "relaxed_in": "r²SCAN0", "starting_structure": "a measured one from the Crystallography Open Database", "before_relaxation": {"space_group": "Pnma", "cell": {"a": 7.267, "b": 4.273, "c": 8.615}, "sites": [["Th", "4c", 0.2474, 0.25, 0.1198], ["S", "4c", 0.3597, 0.25, 0.4302], ["S", "4c", 0.4703, 0.25, 0.8338]]}}, "measured": ["Measured at an unlisted temperature: a = 7.267 Å, b = 4.273 Å and c = 8.615 Å (Zeitschrift für Naturforschung A 39, 778, 1984; COD 7222862). The relaxed volume is 0.8% larger. In the measured cell, the relaxed fractional coordinates put every atom within 0.03 Å of its measured place."], "notes_on_the_results": {"notes": ["Relaxed ThS₂: space group Pnma, 12 atoms in the primitive cell, 22.47 Å³ per atom, 7.30 g/cm³", "Neighbours: Th has 9 S at 2.81 to 3.28 Å. S1 has 4 Th (3 at 2.81 and 1 at 2.85 Å). S2 has 5 Th (1 at 2.92, 2 at 2.98 and 2 at 3.28 Å).", "Formation energy: −2.450 eV per atom, from fcc Th (space group Fm-3m) and orthorhombic S₈ (space group Fddd).", "Magnetism: no moments.", "r²SCAN had relaxed the crystal to 22.63 Å³ per atom.", "Band gap (r²SCAN0): 2.75 eV, direct, at Γ. On this structure r²SCAN's gap is 1.39 eV, and direct. r²SCAN0 is meant for wide gaps. In our tests, those that it put under 5 eV were 0.8 eV too wide on average."]}, "run_times": {"this_calculation": ["r²SCAN single point, 4 runs (12 atoms): from 5 s (45 k-points) to 14 s (32 k-points, spin-polarised) on 4 vCPUs (AMD EPYC), summing to 44 s.", "r²SCAN relaxation (12 atoms, 32 k-points, 5 steps): 11 s on 4 vCPUs (AMD EPYC).", "r²SCAN0 relaxation (12 atoms, 45 k-points, 4 steps): 54 s on 16 vCPUs (Intel Xeon).", "r²SCAN single point with band energies (12 atoms, 32 k-points, bands at 69 k-points): 6 s on 16 vCPUs (Intel Xeon).", "r²SCAN single point with band energies (12 atoms, 32 k-points, bands at 14 k-points): 7 s on 4 vCPUs (AMD EPYC).", "r²SCAN0 single point with band energies (12 atoms, 72 k-points, bands at 1 k-point): 38 s on 16 vCPUs (AMD EPYC).", "Together these used 30 vCPU-minutes."]}}